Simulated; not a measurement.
{"formula": "Ba3Ti2S7", "space_group": "I4/mmm", "property": "elastic stiffness", "method": {"name": "r²SCAN, from the stresses under small strains with the atoms relaxed, at 0 K", "program": "dft", "known_error": "In our tests of r²SCAN on semiconductors and insulators without moments, the bulk modulus was typically 6% from the measured one (167 crystals), and the shear modulus 4%, mostly too high (57). The strained cells have tetrahedra with Blöchl's correction."}, "caution": "Some of these results are doubtful; see the notes after them.", "values": {"bulk_modulus_GPa": null, "shear_modulus_GPa": null, "young_modulus_GPa": null, "poisson_ratio": null, "elastically_stable": null, "elastic_constants_GPa": null, "density_g_per_cm3": 4.17}, "structure": {"cell": {"a": 4.796, "c": 25.34}, "sites": [["Ba", "2a", 0, 0, 0], ["Ba", "4e", 0, 0, 0.1812], ["Ti", "4e", 0, 0, 0.4015], ["S", "2b", 0, 0, 0.5], ["S", "4e", 0, 0, 0.3058], ["S", "8g", 0, 0.5, 0.0951]], "relaxed_in": "r²SCAN", "starting_structure": "a calculated one from the Alexandria database"}, "ground_state": {"method": "r²SCAN", "program": "dft", "energy_above_hull_meV_per_atom": 38, "magnetic_order": "none"}, "notes_on_the_results": {"notes": ["Two cells with opposite strains lie on average 0.89 meV per atom lower than they would if their stress were linear in the strain, so the stresses give no reliable elastic constants. That happens where a strain of 1 to 3% tips the atoms towards another arrangement.", "A linear fit to the stresses all the same gives, in GPa, C₁₁ = 116, C₁₂ = 40.9, C₁₃ = 40.3, C₃₃ = 113, C₄₄ = 19.9, C₆₆ = 39.5 (atoms relaxed under strains of about 1%, x along a and y in the plane of a and b). Hill's mean of those gives a bulk modulus of 65.4 GPa and a shear modulus of 29.3 GPa. These numbers may be far off, and don't count as results.", "The remaining notes are on the crystal's structure and ground state.", "In r²SCAN, a gap as narrow as this crystal's is often half the real one, or less."]}, "run_times": {"this_property": ["r²SCAN relaxation in a fixed cell for the elastic constants, 5 runs (12 atoms, 14×14×14 k-mesh): from 33 s (4 steps) to 2.1 min (8 steps) on 16 vCPUs (AMD EPYC), summing to 6.4 min.", "r²SCAN single point for the elastic constants (12 atoms, 14×14×14 k-mesh): 21 s on 16 vCPUs (AMD EPYC).", "Together these used 1.8 vCPU-hours."]}}